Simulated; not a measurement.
{"formula": "SrCaSe2", "space_group": "P4/mmm", "property": "orbital make-up of the electronic states", "method": {"name": "r²SCAN+rVV10, with Löwdin's projections of the states", "program": "our DFT code", "known_error": "In our tests on 61 crystals, our DFT code and VASP agreed within 0.05 eV on a centre and 1 point on a share nine times in ten, but another choice of orbitals often changes a share by 10 to 60% of itself, and typically moves a centre by 0.1 eV, or by 0.3 for an early metal's d and 0.7 for a metal's p."}, "notes": ["Our DFT code projects the states on free atoms' orbitals, made orthogonal by Löwdin's method, and our own script averages over energy, so counts and shares are approximate.", "A shell's centre is the mean energy of the middle 80% of its filled states, over all its element's atoms, and its marks are the means around their 10% and 90% points. Its count includes its share of the bonds, so a formally empty shell has one too.", "Energies are from the valence-band top, and states are counted down to −17 eV. A shell may have gaps between its marks, so its centre is a mean and needn't be a level. Weight in a distant band can pull a mark far out, and the centre too.", "The shares of the highest filled and the lowest empty state are means over any states that are degenerate with them. Those within 0.3 eV can differ, since a flatter band nearby can outweigh that state.", "The rest of the states lies in shells that aren't named, such as most elements' outer s, or in no orbital, as between the atoms. Most metals' empty p shells aren't projected on, so their neighbours' counts and shares take in part of that weight.", "The empty d shells of Sr and Ca are projected on for the shares, and not for the counts.", "The d shells of Sr and Ca are wide enough to take in part of the neighbours' states, so their weight in the filled states can be too high.", "These states are calculated without spin–orbit coupling, which would split Se 4p.", "The remaining notes are on the crystal's structure and ground state.", "The gap in r²SCAN+rVV10 is typically 20 to 30% too narrow, by our tests."], "caution": "The crystal's structure or ground state is in some doubt; see the notes after the results.", "structure": {"cell": {"a": 4.307, "c": 6.087}, "sites": [["Sr", "1a", 0, 0, 0], ["Ca", "1d", 0.5, 0.5, 0.5], ["Se", "1b", 0, 0, 0.5], ["Se", "1c", 0.5, 0.5, 0]], "relaxed_in": "r²SCAN+rVV10", "starting_structure": "a calculated one from the Alexandria database"}, "values": {"filled_shells": {"Se 4p": {"electrons_per_atom": 5.5, "centre_eV": -1.35, "lower_mark_eV": -2.4, "upper_mark_eV": -0.7}}, "shares_within_0.3_eV_of_the_valence_band_top_percent": {"Se 4p": 94, "Sr 4d": 3, "Ca 3d": 2, "the rest": 1}, "shares_within_0.3_eV_of_the_conduction_band_bottom_percent": {"Sr 4d": 48, "Ca 3d": 46, "Se 4p": 2, "the rest": 4}, "shares_of_the_highest_filled_state_percent": {"Se 4p": 99, "the rest": 1}, "shares_of_the_lowest_empty_state_percent": {"Sr 4d": 50, "Ca 3d": 47, "the rest": 4}}, "ground_state": {"method": "r²SCAN+rVV10", "program": "our DFT code", "energy_above_hull_meV_per_atom": 28, "magnetic_order": "none"}, "notes_on_the_results": {"notes": ["The remaining notes are on the crystal's structure and ground state.", "Another structure of this formula, one from Alexandria in space group R-3m, lies 18 meV per atom below the crystal."]}, "run_times": {"this_property": ["Our DFT code, r²SCAN+rVV10 single point with density of states, 2 runs (4 atoms, 144 k-points, 1,521-point k-mesh for the density of states): 8 s each on 4 vCPUs (AMD EPYC).", "Of these, the runs added for the analysis of the shells (methods run: r²SCAN+rVV10) used 32 vCPU-seconds.", "Of these, the runs added for the analysis of the band edges (methods run: r²SCAN+rVV10) used 32 vCPU-seconds.", "A calculation may also rest on runs that weren't added for it."]}}